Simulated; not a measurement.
{"formula": "CaSc2S4", "space_group": "Pnma", "property": "point defect", "of": {"defect": "Tb on Ca's site"}, "method": {"name": "HSE06 supercell at one k-point, with the atoms held where r²SCAN left them after a search in PBEsol, and corrected for its size, with the 4f electrons of Tb held in the core, as many as Tb³⁺ has", "program": "VASP 6.6.1, with our DFT code for the band gap and the permittivities, and pydefect 0.10.1 for the correction", "known_error": "This sort of defect wasn't checked systematically, but donors' levels deeper than 0.1 eV were 0.3 eV from measured ones on average, and anion vacancies' 0.5 eV; any level at which the 4f shell of Tb gains or loses an electron is missing, and so is any charge that needs one."}, "notes": ["Charges from +1 to −1 were calculated, in a supercell of 84 atoms whose images lie 11.2 Å apart. There, at one mean-value k-point, away from Γ, VASP relaxed ten defect structures with PBEsol, and then, with r²SCAN, the best at each charge that the defect held. A relaxation stops, often at its first step in the second functional, once it is predicted to gain under 4 meV more in the first or 8 meV in the second, and that gain is counted. One that runs out of steps may have up to 50 meV left. The size correction (after Kumagai and Oba) uses a static permittivity of 17.9 to 20.0 by axis.", "Only the nearest neighbours are listed, so longer bonds may be left out.", "A shallow level's depth isn't the hybrid's own, since the model takes its mass and permittivity from the study in r²SCAN.", "The remaining notes are on the crystal's structure and ground state.", "The gap in r²SCAN is typically 20 to 30% too narrow, by our tests."], "caution": "Some of these results are doubtful; see the notes after them.", "structure": {"cell": {"a": 11.541, "b": 3.735, "c": 13.491}, "sites": [["Ca", "4c", 0.2399, 0.25, 0.1668], ["Sc", "4c", 0.0574, 0.25, 0.3879], ["Sc", "4c", 0.0857, 0.25, 0.9033], ["S", "4c", 0.0916, 0.25, 0.5748], ["S", "4c", 0.298, 0.25, 0.831], ["S", "4c", 0.3747, 0.25, 0.533], ["S", "4c", 0.4668, 0.25, 0.285]], "relaxed_in": "r²SCAN", "starting_structure": "a measured one from the Crystallography Open Database"}, "values": {"host_band_gap_eV": 2.27, "stable_charges": [1, 0], "transition_levels": [{"charges": "+1/0", "above_valence_band_eV": 2.24, "below_conduction_band_eV": 0.03, "kind": "shallow donor"}]}, "ground_state": {"method": "r²SCAN", "program": "our DFT code", "energy_above_hull_meV_per_atom": 0, "magnetic_order": "none"}, "notes_on_the_results": {"notes": ["VASP then ran HSE06 on two of the defect's structures and on the perfect cell, with the atoms held. Those are the states that were stable in r²SCAN or might become so, and the hybrid hasn't tested any other charge. The valence-band top is the perfect cell's highest level, moved by r²SCAN's step from its k-point to the true top, and the gap of 2.3 eV is HSE06's by our DFT code.", "As the Fermi level rises through the gap, the defect's charge goes from +1 to 0. (+1/0) is shallow: no deeper state of its electron was found, and a hydrogen-like model with a calculated band mass of 0.66 free-electron masses binds it by roughly 0.025 eV. No negative state was found to be stable in the gap.", "Counting from the valence-band top, the study from r²SCAN's energies, in the same gap, has (+1/0) shallow, about 0.025 eV from the conduction-band bottom by a hydrogen-like model.", "At a charge of +1, it has 8 S at 2.85 to 3.10 Å, where Ca had 8 S at 2.91 to 3.22 Å.", "The 4f electrons of Tb are held in the core, so any band edge, level or trapping that they would bring is left out. At a charge of −1 the extra electrons spread widely from each of the search's usual starting structures that settled in PBEsol, whose conduction band lies too low. So four distorted starting structures were relaxed again at a k-point where that band lies 0.36 eV higher. None gave a settled structure with those electrons localised in the gap. A DX centre isn't ruled out."]}, "run_times": {"this_property": ["Our DFT code, r²SCAN single point (28 atoms, 20 k-points): 19 s on 4 vCPUs (Intel Xeon 6975P-C).", "Our DFT code, HSE06 single point with band energies (28 atoms, 24 k-points, bands at 2 k-points): 3.5 min on 32 vCPUs (AMD EPYC).", "Our DFT code, r²SCAN single point with band energies (28 atoms, 48 k-points, bands at 4 k-points): 11 s on 16 vCPUs (AMD EPYC).", "Our DFT code, r²SCAN DFPT Γ-point phonons, permittivity and Born charges with their ground state (28 atoms, 24 k-points, further k-points of its own for the field's response): 3.0 min on 16 vCPUs (AMD EPYC).", "pydefect, finite-size charge corrections, 11 runs: 2 to 3 s each on 4 vCPUs, summing to 24 s.", "Its runs, timed or not, include those on the perfect crystal, and the semilocal search for the defect's structures."]}}